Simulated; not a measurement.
{"material": "GaN/Al₀.₉₃₇₅Ga₀.₀₆₂₅N on GaN(0001)", "family": "junctions of wurtzite nitrides and oxides", "design": {"substrate": "GaN", "face": "0001", "first": "GaN", "second": "Al0.9375Ga0.0625N"}, "junction": "GaN/Al₀.₉₃₇₅Ga₀.₀₆₂₅N on GaN(0001)", "substrate": "GaN", "face": "0001", "method": "VASP. Each layer is strained to the substrate's lattice and relaxed in r²SCAN+rVV10. Its band edges are HSE06's, plus the shift that spin–orbit coupling gives the valence edge in r²SCAN. A superlattice of the two, relaxed in r²SCAN, lines them up. An alloy's conduction edge is the centre of its lowest unfolded valley.", "check_against_measurements": {"summary": "Against ten measured wurtzite junctions, all with GaN or ZnO as one side, changes in the barrier for holes were worse than predicting none. That comes from ScAlN on GaN, which missed a second-hand value (Jin et al., 2020, as quoted by Lonergan et al., 2026) by 0.79 eV. Our DFT code gives the same barrier within 0.01, and the cause is unchecked. Scandium was left out of these rules after that was seen. The other nine missed by 0.07 on average, where their measured barriers average only 0.11 and none is over 0.25, so they miss the bar too. Of four barriers for electrons, two came out at about half the measured value, and one at over twice it. Larger barriers are unchecked, and the gaps weren't scored.", "properties": {"barrier for electrons": {"bar": "missed, with only four measured junctions against the six needed, which were 0.18 eV off on barriers that average 0.33", "least_change_taken_as_resolved": "0.35 eV"}, "barrier for holes": {"bar": "missed, with an error in a change of 0.25 eV, or 0.09 without one junction with scandium, where predicting no change has 0.17 and the bar is half of that", "least_change_taken_as_resolved": "0.35 eV"}}, "failed": {"barrier for holes, counting one junction with scandium, which was then left out of the family": "an error in a change of 0.25 eV, against a bar of 0.09 and 0.17 for predicting no change"}}, "limits": "The atoms are at rest and the interfaces abrupt. Each layer is taken as coherent and uniform, whether or not it could be grown so. This method's gaps are mostly too small, by up to about 0.3 eV in cubic III–V compounds, 0.5 in cubic II–VI ones and 0.9 in ZnO, so it can close a narrow gap that is really open. On this polar face the layers' polarisation gives them fields. The barriers are the steps at the interfaces, without those. An alloy's small cell can split its top valence bands without any strain, which lifts its valence edge. The small cell also mixes the valleys, so the conduction edge can lie 0.3 eV above the cell's lowest level, and is then uncertain by about 0.1. The line-up is the mean over two cuts of the alloy's cell, of which the first is shown.", "definition": "A barrier is the step in energy that a carrier meets in passing from the first layer into the second, as the mean of the superlattice's two interfaces. For electrons it is the second layer's conduction edge less the first's, and for holes the first layer's valence edge less the second's.", "barriers_eV": {"HSE06": {"electrons": 1.215, "holes": 0.49}, "HSE06 with spin–orbit coupling": {"electrons": 1.215, "holes": 0.492}}, "alignment_as_calculated": "of type I, with both carriers in the first layer", "fields_along_0001_in_the_superlattices_layers_MV_per_cm": [-5.1, 5.6], "first_layer": {"material": "GaN", "cell": "four atoms", "unstrained_a_by_Vegards_law_A": 3.182, "mean_strain_in_plane_percent": 0.0, "strain_along_growth_axis_percent": -0.0, "mean_tensile_stress_in_plane_GPa": 0.0, "mean_bond_lengths_A": {"Ga–N": 1.947}, "band_gap_eV": {"HSE06": 3.224, "HSE06 with spin–orbit coupling": 3.223}, "HSE06_valleys_above_conduction_edge_eV": {"Γ": [-0.0], "U": [2.18, 2.18, 2.18], "K": [3.11], "M": [3.15, 3.15, 3.15]}, "r2SCAN_splitting_of_top_two_valence_bands_eV": 0.004, "structure_before_relaxing": {"cell_A": [[3.182, 0.0, 0.0], [-1.591, 2.756, 0.0], [0.0, 0.0, 5.181]], "symbols": ["Ga", "N", "Ga", "N"], "positions_A": [[0.0, 1.837, 1.295], [0.0, 1.837, 3.238], [1.591, 0.919, 3.886], [1.591, 0.919, 0.648]]}, "structure_after_relaxing": {"cell_A": [[3.182, 0.0, 0.0], [-1.591, 2.756, 0.0], [0.0, 0.0, 5.181]], "symbols": ["Ga", "N", "Ga", "N"], "positions_A": [[0.0, 1.837, 1.291], [0.0, 1.837, 3.243], [1.591, 0.919, 3.881], [1.591, 0.919, 0.652]]}}, "second_layer": {"material": "Al0.9375Ga0.0625N", "cell": "one special quasirandom structure of 32 atoms", "unstrained_a_by_Vegards_law_A": 3.107, "mean_strain_in_plane_percent": 2.41, "strain_along_growth_axis_percent": -1.36, "mean_tensile_stress_in_plane_GPa": 10.8, "mean_bond_lengths_A": {"Al–N": 1.912, "Ga–N": 1.963}, "band_gap_eV": {"HSE06": 4.93, "HSE06 with spin–orbit coupling": 4.93}, "HSE06_valleys_above_conduction_edge_eV": {"Γ": [0.0], "U": [1.12, 1.12, 1.12], "K": [1.41], "M": [1.65, 1.65, 1.65]}, "r2SCAN_splitting_of_top_two_valence_bands_by_strain_and_the_cells_low_symmetry_eV": 0.452, "structure_before_relaxing": {"cell_A": [[6.364, 0.0, 0.0], [-3.182, 5.511, 0.0], [0.0, 0.0, 9.824]], "symbols": ["Al", "N", "Al", "N", "Al", "N", "Al", "N", "Al", "N", "Al", "N", "Al", "N", "Al", "N", "Al", "N", "Al", "N", "Al", "N", "Al", "N", "Al", "N", "Al", "N", "Al", "N", "Ga", "N"], "positions_A": [[0.0, 1.837, 1.228], [0.0, 1.837, 3.07], [1.591, 0.919, 3.684], [1.591, 0.919, 0.614], [0.0, 1.837, 6.14], [0.0, 1.837, 7.982], [1.591, 0.919, 8.596], [1.591, 0.919, 5.526], [-1.591, 4.593, 1.228], [-1.591, 4.593, 3.07], [0.0, 3.674, 3.684], [0.0, 3.674, 0.614], [-1.591, 4.593, 6.14], [-1.591, 4.593, 7.982], [0.0, 3.674, 8.596], [0.0, 3.674, 5.526], [3.182, 1.837, 1.228], [3.182, 1.837, 3.07], [4.773, 0.919, 3.684], [4.773, 0.919, 0.614], [3.182, 1.837, 6.14], [3.182, 1.837, 7.982], [4.773, 0.919, 8.596], [4.773, 0.919, 5.526], [1.591, 4.593, 1.228], [1.591, 4.593, 3.07], [3.182, 3.674, 3.684], [3.182, 3.674, 0.614], [1.591, 4.593, 6.14], [1.591, 4.593, 7.982], [3.182, 3.674, 8.596], [3.182, 3.674, 5.526]]}, "structure_after_relaxing": {"cell_A": [[6.364, 0.0, 0.0], [-3.182, 5.511, 0.0], [0.0, 0.0, 9.831]], "symbols": ["Al", "N", "Al", "N", "Al", "N", "Al", "N", "Al", "N", "Al", "N", "Al", "N", "Al", "N", "Al", "N", "Al", "N", "Al", "N", "Al", "N", "Al", "N", "Al", "N", "Al", "N", "Ga", "N"], "positions_A": [[0.0, 1.837, 1.197], [0.0, 1.837, 3.101], [1.589, 0.92, 3.656], [1.591, 0.918, 0.647], [0.0, 1.837, 6.111], [0.0, 1.837, 8.022], [1.591, 0.919, 8.57], [1.588, 0.92, 5.556], [-1.586, 4.596, 1.208], [-1.588, 4.595, 3.11], [0.0, 3.672, 3.656], [0.0, 3.675, 0.647], [-1.589, 4.594, 6.1], [-1.556, 4.613, 8.0], [-0.0, 3.674, 8.57], [0.0, 3.671, 5.556], [3.182, 1.831, 1.208], [3.182, 1.833, 3.11], [4.775, 0.92, 3.656], [4.773, 0.918, 0.647], [3.182, 1.835, 6.1], [3.182, 1.796, 8.0], [4.773, 0.919, 8.57], [4.776, 0.92, 5.556], [1.586, 4.596, 1.208], [1.588, 4.595, 3.11], [3.182, 3.674, 3.651], [3.182, 3.674, 0.704], [1.589, 4.594, 6.1], [1.556, 4.613, 8.0], [3.182, 3.674, 8.572], [3.182, 3.674, 5.557]]}}, "superlattice_before_relaxing": {"cell_A": [[6.364, 0.0, 0.0], [-3.182, 5.511, 0.0], [0.0, 0.0, 30.288]], "symbols": ["Ga", "N", "Ga", "N", "Ga", "N", "Ga", "N", "Ga", "N", "Ga", "N", "Ga", "N", "Ga", "N", "Ga", "N", "Ga", "N", "Ga", "N", "Ga", "N", "Ga", "N", "Ga", "N", "Ga", "N", "Ga", "N", "Ga", "N", "Ga", "N", "Ga", "N", "Ga", "N", "Ga", "N", "Ga", "N", "Ga", "N", "Ga", "N", "Al", "N", "Al", "N", "Al", "N", "Al", "N", "Al", "N", "Al", "N", "Al", "N", "Al", "N", "Al", "N", "Al", "N", "Al", "N", "Al", "N", "Al", "N", "Al", "N", "Al", "N", "Ga", "N", "Al", "N", "Al", "N", "Al", "N", "Al", "N", "Al", "N", "Al", "N", "Al", "N", "Al", "N"], "positions_A": [[0.0, 1.837, 1.291], [-0.0, 1.837, 3.243], [1.591, 0.919, 3.881], [1.591, 0.919, 0.652], [0.0, 1.837, 6.471], [-0.0, 1.837, 8.423], [1.591, 0.919, 9.062], [1.591, 0.919, 5.833], [0.0, 1.837, 11.652], [-0.0, 1.837, 13.604], [1.591, 0.919, 14.243], [1.591, 0.919, 11.014], [-1.591, 4.593, 1.291], [-1.591, 4.593, 3.243], [-0.0, 3.674, 3.881], [0.0, 3.674, 0.652], [-1.591, 4.593, 6.471], [-1.591, 4.593, 8.423], [-0.0, 3.674, 9.062], [0.0, 3.674, 5.833], [-1.591, 4.593, 11.652], [-1.591, 4.593, 13.604], [-0.0, 3.674, 14.243], [0.0, 3.674, 11.014], [3.182, 1.837, 1.291], [3.182, 1.837, 3.243], [4.773, 0.919, 3.881], [4.773, 0.919, 0.652], [3.182, 1.837, 6.471], [3.182, 1.837, 8.423], [4.773, 0.919, 9.062], [4.773, 0.919, 5.833], [3.182, 1.837, 11.652], [3.182, 1.837, 13.604], [4.773, 0.919, 14.243], [4.773, 0.919, 11.014], [1.591, 4.593, 1.291], [1.591, 4.593, 3.243], [3.182, 3.674, 3.881], [3.182, 3.674, 0.652], [1.591, 4.593, 6.471], [1.591, 4.593, 8.423], [3.182, 3.674, 9.062], [3.182, 3.674, 5.833], [1.591, 4.593, 11.652], [1.591, 4.593, 13.604], [3.182, 3.674, 14.243], [3.182, 3.674, 11.014], [0.0, 1.837, 16.74], [0.0, 1.837, 18.644], [1.589, 0.92, 19.198], [1.591, 0.918, 16.19], [0.0, 1.837, 21.654], [0.0, 1.837, 23.564], [1.591, 0.919, 24.113], [1.588, 0.92, 21.099], [-1.586, 4.596, 16.751], [-1.588, 4.595, 18.653], [0.0, 3.672, 19.198], [0.0, 3.675, 16.19], [-1.589, 4.594, 21.642], [-1.556, 4.613, 23.543], [0.0, 3.674, 24.113], [0.0, 3.671, 21.099], [3.182, 1.831, 16.751], [3.182, 1.833, 18.653], [4.775, 0.92, 19.198], [4.773, 0.918, 16.19], [3.182, 1.835, 21.642], [3.182, 1.796, 23.543], [4.773, 0.919, 24.113], [4.776, 0.92, 21.099], [1.586, 4.596, 16.751], [1.588, 4.595, 18.653], [3.182, 3.674, 19.193], [3.182, 3.674, 16.247], [1.589, 4.594, 21.642], [1.556, 4.613, 23.543], [3.182, 3.674, 24.114], [3.182, 3.674, 21.1], [0.0, 1.837, 26.57], [0.0, 1.837, 28.474], [1.589, 0.92, 29.029], [1.591, 0.918, 26.021], [-1.586, 4.596, 26.582], [-1.588, 4.595, 28.483], [0.0, 3.672, 29.029], [0.0, 3.675, 26.021], [3.182, 1.831, 26.582], [3.182, 1.833, 28.483], [4.775, 0.92, 29.029], [4.773, 0.918, 26.021], [1.586, 4.596, 26.582], [1.588, 4.595, 28.483], [3.182, 3.674, 29.024], [3.182, 3.674, 26.078]]}, "superlattice_after_relaxing": {"cell_A": [[6.364, 0.0, 0.0], [-3.182, 5.511, 0.0], [0.0, 0.0, 30.288]], "symbols": ["Ga", "N", "Ga", "N", "Ga", "N", "Ga", "N", "Ga", "N", "Ga", "N", "Ga", "N", "Ga", "N", "Ga", "N", "Ga", "N", "Ga", "N", "Ga", "N", "Ga", "N", "Ga", "N", "Ga", "N", "Ga", "N", "Ga", "N", "Ga", "N", "Ga", "N", "Ga", "N", "Ga", "N", "Ga", "N", "Ga", "N", "Ga", "N", "Al", "N", "Al", "N", "Al", "N", "Al", "N", "Al", "N", "Al", "N", "Al", "N", "Al", "N", "Al", "N", "Al", "N", "Al", "N", "Al", "N", "Al", "N", "Al", "N", "Al", "N", "Ga", "N", "Al", "N", "Al", "N", "Al", "N", "Al", "N", "Al", "N", "Al", "N", "Al", "N", "Al", "N"], "positions_A": [[0.0, 1.837, 1.286], [0.0, 1.837, 3.247], [1.591, 0.919, 3.87], [1.59, 0.919, 0.649], [0.0, 1.837, 6.458], [0.0, 1.837, 8.421], [1.591, 0.919, 9.047], [1.591, 0.919, 5.833], [0.0, 1.837, 11.639], [0.0, 1.837, 13.603], [1.591, 0.919, 14.232], [1.591, 0.919, 11.012], [-1.592, 4.592, 1.283], [-1.591, 4.593, 3.245], [0.0, 3.675, 3.87], [-0.0, 3.674, 0.649], [-1.591, 4.593, 6.458], [-1.591, 4.593, 8.422], [0.0, 3.674, 9.047], [0.0, 3.674, 5.833], [-1.591, 4.593, 11.638], [-1.591, 4.593, 13.603], [0.0, 3.674, 14.232], [0.0, 3.674, 11.012], [3.182, 1.838, 1.283], [3.182, 1.837, 3.245], [4.773, 0.919, 3.87], [4.774, 0.919, 0.649], [3.182, 1.837, 6.458], [3.182, 1.837, 8.422], [4.773, 0.919, 9.047], [4.773, 0.919, 5.833], [3.182, 1.837, 11.638], [3.182, 1.837, 13.603], [4.773, 0.919, 14.232], [4.773, 0.919, 11.012], [1.592, 4.592, 1.283], [1.591, 4.593, 3.245], [3.182, 3.674, 3.87], [3.182, 3.674, 0.645], [1.591, 4.593, 6.458], [1.591, 4.593, 8.422], [3.182, 3.674, 9.047], [3.182, 3.674, 5.833], [1.591, 4.593, 11.638], [1.591, 4.593, 13.603], [3.182, 3.674, 14.232], [3.182, 3.674, 11.012], [-0.0, 1.837, 16.751], [-0.0, 1.837, 18.641], [1.59, 0.919, 19.206], [1.591, 0.918, 16.201], [-0.0, 1.837, 21.665], [-0.0, 1.837, 23.564], [1.591, 0.919, 24.128], [1.589, 0.92, 21.096], [-1.592, 4.592, 16.752], [-1.591, 4.593, 18.645], [-0.0, 3.673, 19.206], [-0.0, 3.674, 16.201], [-1.588, 4.594, 21.656], [-1.555, 4.614, 23.545], [-0.0, 3.674, 24.128], [-0.0, 3.672, 21.096], [3.182, 1.838, 16.752], [3.182, 1.837, 18.645], [4.774, 0.919, 19.206], [4.773, 0.918, 16.201], [3.182, 1.834, 21.656], [3.182, 1.795, 23.545], [4.773, 0.919, 24.128], [4.775, 0.92, 21.096], [1.592, 4.592, 16.752], [1.591, 4.593, 18.645], [3.182, 3.674, 19.208], [3.182, 3.674, 16.202], [1.588, 4.594, 21.656], [1.555, 4.614, 23.545], [3.182, 3.674, 24.131], [3.182, 3.674, 21.101], [-0.0, 1.837, 26.589], [-0.0, 1.837, 28.482], [1.59, 0.919, 29.047], [1.591, 0.918, 26.024], [-1.585, 4.596, 26.599], [-1.588, 4.595, 28.488], [-0.0, 3.674, 29.047], [-0.0, 3.674, 26.024], [3.182, 1.83, 26.599], [3.182, 1.833, 28.488], [4.773, 0.919, 29.047], [4.773, 0.918, 26.024], [1.585, 4.596, 26.599], [1.588, 4.595, 28.488], [3.182, 3.674, 29.04], [3.182, 3.674, 26.081]]}, "run_times": ["r²SCAN+rVV10 relaxation of a strained layer in VASP, 2 runs (4 to 32 atoms): 84 to 912 s each on 16 vCPUs (AMD EPYC, Intel Xeon).", "r²SCAN and HSE06 levels of a strained layer in VASP, 2 runs (4 to 32 atoms): 319 to 919 s each on 16 vCPUs (AMD EPYC).", "r²SCAN levels of a strained layer, without and with spin–orbit coupling, in VASP, 2 runs (4 to 32 atoms): 88 to 370 s each on 16 vCPUs (AMD EPYC, Intel Xeon).", "r²SCAN relaxation of the superlattice in VASP, 2 runs (96 atoms): 981 to 1,423 s each on 60 vCPUs (AMD EPYC)."]}